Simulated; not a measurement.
{"formula": "MnCoGa", "space_group": "I4mm", "property": "surface energy and work function", "of": {"face": "(1 1 0)", "termination": "MnCoGa, with MnCoGa at 2.15 Å beneath it as cut"}, "method": {"name": "r²SCAN on a slab", "program": "dft", "known_error": "In our r²SCAN tests on four faces of Fe and Ni, work functions were 0.25 to 1.0 eV too low, and Fe's mean surface energy matched measurement; other magnets' are untested."}, "notes": ["The slab was started in the crystal's magnetic order, and no other was tried at the face.", "The surface stress is rough: in our test on one face of a metal, it went from 0.8 to 1.9 N/m with the mesh and the thickness.", "The moments are sizes, for each element's outermost atoms, however deep those lie. Each is within a sphere whose radius is about 0.4 of its atom's shortest bond, so a change in that bond at the face changes the value by that alone.", "The cut breaks 11.2 Co–Ga (2.51 Å), 11.2 Mn–Co (2.53 Å), 11.2 Mn–Ga (2.63 Å) and 11.2 Mn–Mn (3.04 Å) bonds per nm², for the two new faces together.", "The slab is bare and stoichiometric. A learned potential (PET-OMat) chose its cut and starting positions, from which r²SCAN relaxed it. A reconstruction may have been missed, and no other thickness was tried.", "The remaining notes are on the crystal's structure and ground state.", "r²SCAN can give a metal moments that are too large, or that the real one lacks, and can choose the wrong order.", "r²SCAN's large moments on Mn made several metals' volumes over 5% too large in our tests."], "structure": {"cell": {"a": 3.045, "c": 8.286}, "sites": [["Mn", "2a", 0, 0, 0], ["Co", "2a", 0, 0, 0.3393], ["Ga", "2a", 0, 0, 0.6824]], "relaxed_in": "r²SCAN", "starting_structure": "a calculated one from the Alexandria database", "slab": {"atoms": 15, "thickness_A": 10.8, "surface_cell": {"a": 4.31, "b": 4.67, "gamma": 117.5}}}, "values": {"surface_energy_J_per_m2": 1.57, "work_function_eV": 4.58, "tensile_surface_stress_averaged_over_directions_N_per_m": 2.7, "outer_atoms_move_out_from_slab_middle_A": {"Mn": 0.05, "Co": -0.14, "Ga": 0.15}, "moment_within_spheres_of_topmost_atoms_μB": {"Mn": 3.76, "Co": 1.58}, "their_moment_within_spheres_in_the_crystal_μB": {"Mn": 3.54, "Co": 1.58}}, "ground_state": {"method": "r²SCAN", "program": "dft", "energy_above_hull_meV_per_atom": 0, "magnetic_order": "ferromagnetic"}, "run_times": {"this_property": ["The learned potential PET-OMat, first guess at the structure, which DFT may not use (3 atoms): 11 s on 4 vCPUs (Intel Xeon).", "The learned potential PET-OMat, screening and relaxations of candidate slabs, 3 runs (at most 96 atoms): from 19 s (1 face) to 79 s (12 faces) on 16 vCPUs, summing to 2.1 min.", "r²SCAN relaxation in a fixed cell (15 atoms, 81 k-points, spin-polarised, cell with vacuum, 5 steps): 4.4 min on 4 vCPUs (Intel Xeon Platinum 8488C).", "r²SCAN single point, 3 runs (spin-polarised): from 57 s (3 atoms, 5,184 k-points) to 5.2 min (15 atoms, 169 k-points, cell with vacuum) on 4 vCPUs (Intel Xeon), summing to 7.3 min.", "r²SCAN relaxation in a fixed cell, 3 runs (spin-polarised, cell with vacuum): from 27 s (12 atoms, 144 k-points, 4 steps) to 70 s (24 atoms, 60 k-points, 5 steps) on 16 vCPUs, summing to 2.7 min.", "r²SCAN single point, 4 runs (spin-polarised): from 36 s to 1.9 min (both of those: 12 atoms, 324 k-points, cell with vacuum) on 16 vCPUs, summing to 4.5 min.", "r²SCAN single point (3 atoms, 7,452 k-points, spin-polarised): 2.9 min on 4 vCPUs (Intel Xeon).", "Together these used 3.5 vCPU-hours.", "These runs were for 4 cuts of its faces together."]}}